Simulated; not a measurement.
{"formula": "Cu2ZnGeS4", "space_group": "I-42m", "property": "lattice thermal conductivity", "of": {"temperature_K": 300}, "method": {"name": "the phonons' Boltzmann equation with three-phonon, four-phonon and isotope scattering, and wave-like tunnelling between branches, on forces from r²SCAN", "program": "The DFT code, phono3py 4.13 and FourPhonon 1.3, with our own scripts for the force constants", "known_error": "In our test of r²SCAN near 300 K on 44 crystals that are bonded in three dimensions, it lay typically 13% above single crystals' measured values and 50% above polycrystals', and one in ten was off by a factor of 2."}, "notes": ["The crystal is taken as perfectly ordered, and any mixing of its elements on one kind of site, as in a solid solution, would usually lower the conductivity, and greatly if their masses differ widely.", "The conductivity is a mean over directions, for the perfect lattice as it is at 0 K, whether or not that survives to this temperature.", "The force constants were fitted to the forces in 140 randomly displaced supercells, with Born charges found by perturbation theory with r²SCAN.", "The strongest bonds set the cubic forces' share, which says little of a loosely held atom.", "The carriers' medians are weighted by the heat that each mode carries, and that of the free path needn't be the product of the other two. These medians follow whichever modes still carry the heat, so more scattering can raise them.", "Branches are counted from the lowest at each wavevector.", "The phonons' mesh has 1,210 wavevectors, and a listed mode's share of the heat is that of all its equivalent wavevectors together. The modes nearest Γ also stand for the longer waves that the mesh misses, so their shares, and those of the lowest frequencies, depend on the mesh. The four-phonon rates are sampled at random, so the lifetime and share of a mode that is scattered mostly that way can be far off.", "Tunnelling between branches is in the conductivity, and is left out of the shares of the heat and of the medians. Tunnelling isn't calculated again for any figure in grains, with one isotope or without four-phonon scattering.", "The grains' walls are taken to scatter every phonon.", "Wavevectors q are in the reciprocal axes of the conventional cell.", "The remaining notes are on the crystal's structure and ground state.", "r²SCAN puts Cu's and Ag's filled d levels too high, so such a compound's gap is typically 0.6 to 1.1 eV too narrow, and can close."], "structure": {"cell": {"a": 5.28, "c": 10.626}, "sites": [["Cu", "4d", 0, 0.5, 0.25], ["Zn", "2a", 0, 0, 0], ["Ge", "2b", 0, 0, 0.5], ["S", "8i", 0.2422, 0.2422, 0.373]], "relaxed_in": "r²SCAN", "starting_structure": "a calculated one from the Materials Project"}, "values": {"conductivity_W_per_m_K": 9.2, "conductivity_by_axis_W_per_m_K": {"a": 9.7, "b": 9.7, "c": 8.3}, "isotopically_pure_conductivity_W_per_m_K": 9.3, "conductivity_in_100_nm_grains_W_per_m_K": 3.8, "lattice_thermal_diffusivity_mm2_per_s": 4.6, "isochoric_heat_capacity_MJ_per_m3_K": 2.02, "heat_carriers": {"median_free_path_nm": 170, "median_speed_km_per_s": 2.8, "median_lifetime_ps": 60, "percent_of_heat_capacity_that_carries_half_the_heat": 0.51}, "frequency_below_which_heat_is_carried_cm-1": {"50%": 43, "90%": 76}, "percent_of_heat_by_frequency_cm-1": {"0 to 20": 14, "20 to 40": 32, "40 to 60": 33, "60 to 80": 12, "80 to 100": 2, "100 to 120": 1, "over 120": 5}, "percent_of_heat_by_branch": {"1": 37, "2": 29, "3": 25, "4": 1, "5": 1, "6": 1, "7 to 24": 6}, "modes_that_carry_the_most_heat": [{"branch": 3, "at": "q = (1/11, 0, 0)", "equivalent_wavevectors": 4, "frequency_cm-1": 29, "speed_km_per_s": 5.0, "lifetime_ps": 170, "percent_of_heat": 7.8}, {"branch": 3, "at": "q = (1/11, 0, 1/5)", "equivalent_wavevectors": 8, "frequency_cm-1": 46, "speed_km_per_s": 5.2, "lifetime_ps": 59, "percent_of_heat": 5.2}, {"branch": 3, "at": "q = (0, 0, 1/5)", "equivalent_wavevectors": 2, "frequency_cm-1": 32, "speed_km_per_s": 5.0, "lifetime_ps": 140, "percent_of_heat": 3.4}, {"branch": 2, "at": "q = (1/11, 0, 0)", "equivalent_wavevectors": 4, "frequency_cm-1": 19, "speed_km_per_s": 3.2, "lifetime_ps": 160, "percent_of_heat": 3.1}, {"branch": 1, "at": "q = (1/11, 0, 1/5)", "equivalent_wavevectors": 8, "frequency_cm-1": 19, "speed_km_per_s": 2.2, "lifetime_ps": 190, "percent_of_heat": 3.0}, {"branch": 3, "at": "q = (1/11, 1/11, 0)", "equivalent_wavevectors": 4, "frequency_cm-1": 45, "speed_km_per_s": 5.2, "lifetime_ps": 69, "percent_of_heat": 2.9}, {"branch": 1, "at": "q = (1/11, 0, 0)", "equivalent_wavevectors": 4, "frequency_cm-1": 19, "speed_km_per_s": 3.2, "lifetime_ps": 160, "percent_of_heat": 2.9}, {"branch": 1, "at": "q = (1/11, 1/11, 0)", "equivalent_wavevectors": 4, "frequency_cm-1": 18, "speed_km_per_s": 2.1, "lifetime_ps": 330, "percent_of_heat": 2.4}], "heat_capacity_weighted_anharmonic_linewidth_percent_of_frequency": 2.4, "cubic_forces_at_classical_thermal_displacements_percent_of_harmonic": 21, "four_phonon_percent_of_heat_carrying_phonons_scattering": 15, "tunnelling_percent_of_conductivity": 2}, "ground_state": {"method": "r²SCAN", "program": "dft", "energy_above_hull_meV_per_atom": 0, "magnetic_order": "none"}, "notes_on_the_results": {"notes": ["The conductivity would be 18% higher without four-phonon scattering, and unchanged in the relaxation-time approximation.", "Our own correction for the longest sound waves, which phono3py's mesh samples poorly, gives 16% of the conductivity.", "A separate calculation of its harmonic spectrum, by frozen waves, found no imaginary mode at its own wavevectors."]}, "run_times": {"this_property": ["Drawing of randomly displaced supercells: 1 s on 4 vCPUs (AMD EPYC).", "r²SCAN single point, 70 runs: from 11 s (32 atoms, 16 k-points) to 66 s (40 atoms, 12 k-points) on 16 vCPUs, summing to 28 min.", "r²SCAN single point, 74 runs: from 24 s (24 atoms, 18 k-points) to 1.8 min (40 atoms, 9 k-points) on 4 vCPUs, summing to 61 min.", "r²SCAN DFPT permittivity and Born charges with their ground state (8 atoms, 245 k-points, 2,400-point k-mesh for the field's response in a reduced basis): 5.5 min on 16 vCPUs (AMD EPYC).", "phono3py and FourPhonon, phonon Boltzmann transport with three-phonon scattering and randomly sampled four-phonon processes, after a fit of force constants to given forces (8 atoms, 1,210 three-phonon q-points): 2.5 min on 16 vCPUs (Intel Xeon).", "Together these used 14 vCPU-hours."]}}